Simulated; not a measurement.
{"formula": "Cd3Se2S", "space_group": "Cc", "property": "point defect", "of": {"defect": "Se on S's site"}, "method": {"name": "HSE06 supercell at one k-point, with the atoms held where r²SCAN+rVV10 left them after a search in PBEsol, and corrected for its size", "program": "VASP 6.6.1, with our DFT code for the band gap and the permittivities, and pydefect 0.10.1 for the correction", "known_error": "This sort of defect wasn't checked systematically, but donors' levels deeper than 0.1 eV were 0.3 eV from measured ones on average, and anion vacancies' 0.5 eV."}, "notes": ["Charges from +2 to −2 were calculated, in a supercell of 48 atoms whose images lie 11.2 Å apart. There, at one mean-value k-point, away from Γ, VASP relaxed 15 defect structures with PBEsol, and then, with r²SCAN+rVV10, the best at each charge that the defect held. A relaxation stops, often at its first step in the second functional, once it is predicted to gain under 4 meV more in the first or 8 meV in the second, and that gain is counted. One that runs out of steps may have up to 50 meV left. The size correction (after Kumagai and Oba) uses a static permittivity of 9.6.", "VASP then ran HSE06 on one of the defect's structures and on the perfect cell, with the atoms held. Those are the states that were stable in r²SCAN or might become so, and the hybrid hasn't tested any other charge. The valence-band top is the perfect cell's highest level, moved by r²SCAN's step from its k-point to the true top, and the gap of 1.7 eV is HSE06's by our DFT code.", "An electron that might trap itself beside it wasn't sought. Only the nearest neighbours are listed, so longer bonds may be left out.", "The remaining notes are on the crystal's structure and ground state.", "The gap in r²SCAN+rVV10 is typically 20 to 30% too narrow, by our tests."], "structure": {"cell": {"a": 7.366, "b": 12.766, "c": 7.362, "beta": 109.42}, "sites": [["Cd", "4a", 0, 0.0779, 0], ["Cd", "4a", 0.0025, 0.2439, 0.5121], ["Cd", "4a", 0.0154, 0.4163, 0.0131], ["Se", "4a", 0.3802, 0.084, 0.1332], ["Se", "4a", 0.3814, 0.2524, 0.6327], ["S", "4a", 0.3809, 0.4185, 0.1338]], "relaxed_in": "r²SCAN+rVV10", "starting_structure": "a calculated one from the Alexandria database"}, "values": {"host_band_gap_eV": 1.69, "stable_charges": [0], "transition_levels": []}, "ground_state": {"method": "r²SCAN+rVV10", "program": "our DFT code", "energy_above_hull_meV_per_atom": 3, "magnetic_order": "none"}, "notes_on_the_results": {"notes": ["The defect is neutral at every Fermi level, with no level found in the gap. No positive state was found to be stable in the gap. No negative state was found to be stable in the gap.", "Counting from the valence-band top, the study from r²SCAN+rVV10's energies, in the same gap, has no level in the gap.", "At a charge of 0, it has 4 Cd at 2.63 Å, where S had 4 Cd at 2.54 Å."]}, "run_times": {"this_property": ["Our DFT code, r²SCAN single point, 2 runs (12 atoms): 14 s (3×3×3 k-mesh) and 37 s (5×5×5 k-mesh) on 4 vCPUs (AMD EPYC).", "Our DFT code, r²SCAN single point with band energies (12 atoms, 3×3×3 k-mesh, bands at 78 k-points): 16 s on 16 vCPUs (AMD EPYC).", "Our DFT code, r²SCAN single point with band energies, 2 runs (12 atoms): 17 s (4×4×4 k-mesh, bands at 4 k-points) and 18 s (3×3×3 k-mesh, bands at 11 k-points) on 4 vCPUs (AMD EPYC).", "Our DFT code, HSE06 single point with band energies (12 atoms, 60 k-points, bands at 1 k-point): 3.4 min on 16 vCPUs (AMD EPYC).", "Our DFT code, r²SCAN DFPT Γ-point phonons, permittivity and Born charges with their ground state (12 atoms, 80 k-points, 6×6×6 k-mesh for the density and further k-points of its own for the field's response): 5.8 min on 16 vCPUs (AMD EPYC).", "pydefect, finite-size charge corrections, 14 runs: 2 to 3 s each on 4 vCPUs (AMD EPYC), summing to 34 s.", "Its runs, timed or not, include those on the perfect crystal, and the semilocal search for the defect's structures."]}}